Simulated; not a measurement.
{"formula": "Cu6TiMoSe8", "space_group": "P-42m", "property": "Bader charges", "method": {"name": "r²SCAN, with Bader's analysis of the density", "program": "our DFT code", "known_error": "In our tests on over 100 crystals, our DFT code's and VASP's mean charges of an element differed by 0.01 e in the median, and by about 0.3 e at most, in perchlorates, where our DFT code's match a calculation with all the electrons."}, "notes": ["Sites are numbered by element in the order of the structure's list, and are given only where an element's atoms differ by 0.05 e or more.", "A Bader charge is not an oxidation state: in a salt it's usually smaller, and in an alloy it also counts how the atoms share the space.", "Our own script averages the atoms' charges, and gives any maximum of the density on a bond between two like atoms of a non-metal or metalloid to those atoms.", "Electrons between the atoms, as in an electride, count as an atom's unless the density has a maximum there.", "The remaining notes are on the crystal's structure and ground state.", "r²SCAN puts Cu's and Ag's filled d levels too high, so such a compound's gap is typically 0.6 to 1.1 eV too narrow, and can close."], "structure": {"cell": {"a": 5.605, "c": 11.167}, "sites": [["Cu", "2e", 0.5, 0, 0], ["Cu", "2f", 0.5, 0, 0.5], ["Cu", "2g", 0, 0, 0.2494], ["Ti", "1a", 0, 0, 0], ["Mo", "1c", 0, 0, 0.5], ["Se", "4n", 0.2461, 0.2461, 0.3748], ["Se", "4n", 0.2499, 0.2499, 0.8746]], "relaxed_in": "r²SCAN", "starting_structure": "a calculated one, made by putting other elements into a structure from the Materials Project or the Crystallography Open Database and relaxing it with the learned potential PET-OMat"}, "values": {"mean_charges_e": {"Cu": 0.37, "Ti": 1.58, "Mo": 1.12, "Se": -0.62}, "charges_of_unlike_sites_e": {"Se1": -0.48, "Se2": -0.75}, "mean_basin_volumes_Å3": {"Cu": 14.6, "Ti": 10.0, "Mo": 14.9, "Se": 29.8}}, "ground_state": {"method": "r²SCAN", "program": "our DFT code", "energy_above_hull_meV_per_atom": 0, "magnetic_order": "none"}, "run_times": {"this_property": ["Our DFT code, r²SCAN single point with Bader charges (16 atoms, 576 k-points): 58 s on 16 vCPUs (AMD EPYC)."]}}